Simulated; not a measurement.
{"formula": "Ba2CrTaO6", "space_group": "P6_3/mmc", "property": "lattice thermal conductivity", "of": {"temperature_K": 600}, "method": {"name": "the phonons' Boltzmann equation with three-phonon, four-phonon and isotope scattering but none by spins, and wave-like tunnelling between branches, on forces from r²SCAN+U", "program": "The DFT code, phono3py 4.13 and FourPhonon 1.3, with our own scripts for the force constants", "known_error": "In our test of r²SCAN near 300 K on 44 crystals that are bonded in three dimensions, it lay typically 13% above single crystals' measured values and 50% above polycrystals', and one in ten was off by a factor of 2. None of those was a metal or a magnet, or held hydrogen."}, "notes": ["The crystal is taken as perfectly ordered, and any mixing of its elements on one kind of site, as in a solid solution, would usually lower the conductivity, and greatly if their masses differ widely.", "The conductivity is a mean over directions, for the perfect lattice as it is at 0 K, whether or not that survives to this temperature.", "The force constants were fitted to the forces in 18 randomly displaced supercells, with Born charges found by perturbation theory with PBEsol+U, on the crystal as relaxed in that, with a U of 2.8 eV on Cr.", "The strongest bonds set the cubic forces' share, which says little of a loosely held atom.", "The carriers' medians are weighted by the heat that each mode carries, and that of the free path needn't be the product of the other two. These medians follow whichever modes still carry the heat, so more scattering can raise them.", "Branches are counted from the lowest at each wavevector.", "The phonons' mesh has 147 wavevectors, and a listed mode's share of the heat is that of all its equivalent wavevectors together. The modes nearest Γ also stand for the longer waves that the mesh misses, so their shares, and those of the lowest frequencies, depend on the mesh.", "Tunnelling between branches is in the conductivity, and is left out of the shares of the heat and of the medians.", "The grains' walls are taken to scatter every phonon. The values by axis within one grain have the bulk crystal's tunnelling.", "An element's sites are numbered in the order in which the structure lists them.", "The heat capacity and the diffusivity too are the vibrations' alone.", "Wavevectors q are in the reciprocal axes of the conventional cell.", "The values leave out spin–orbit coupling.", "The remaining notes are on the crystal's structure and ground state.", "In our tests on oxides, the gap in r²SCAN with a U missed measured ones by 0.5 eV on average, and was about as often too wide as too narrow.", "r²SCAN+U can choose the wrong magnetic order, or give one to a crystal that really has none."], "values": {"conductivity_W_per_m_K": 3.1, "conductivity_by_axis_W_per_m_K": {"a": 3.1, "b": 3.1, "c": 3.0}, "isotopically_pure_conductivity_W_per_m_K": 3.1, "conductivity_in_100_nm_grains_W_per_m_K": 2.5, "conductivity_by_axis_within_one_100_nm_grain_W_per_m_K": {"a": 2.5, "b": 2.5, "c": 2.3}, "frequency_below_which_heat_is_carried_in_100_nm_grains_cm-1": {"50%": 66, "90%": 320}, "percent_of_heat_by_the_lowest_three_branches_in_100_nm_grains": 42, "lattice_thermal_diffusivity_mm2_per_s": 1.1, "isochoric_heat_capacity_MJ_per_m3_K": 2.88, "heat_carriers": {"median_free_path_nm": 26, "median_speed_km_per_s": 3.1, "median_lifetime_ps": 7.8, "percent_of_heat_capacity_that_carries_half_the_heat": 0.47}, "frequency_below_which_heat_is_carried_cm-1": {"50%": 64, "90%": 276}, "percent_of_heat_by_frequency_cm-1": {"0 to 50": 30, "50 to 100": 44, "100 to 150": 8, "150 to 200": 4, "200 to 250": 2, "250 to 300": 3, "300 to 350": 3, "350 to 400": 2, "over 400": 3}, "percent_of_heat_by_branch": {"1": 15, "2": 16, "3": 19, "4": 5, "5": 11, "6": 2, "7 to 120": 32}, "modes_that_carry_the_most_heat": [{"branch": 5, "at": "q = (1/7, 0, 1/3)", "equivalent_wavevectors": 12, "frequency_cm-1": 66, "speed_km_per_s": 5.4, "lifetime_ps": 8.0, "percent_of_heat": 9.9}, {"branch": 3, "at": "q = (1/7, 0, 0)", "equivalent_wavevectors": 6, "frequency_cm-1": 57, "speed_km_per_s": 5.6, "lifetime_ps": 11, "percent_of_heat": 9.1}, {"branch": 3, "at": "q = (0, 0, 1/3)", "equivalent_wavevectors": 2, "frequency_cm-1": 37, "speed_km_per_s": 6.1, "lifetime_ps": 28, "percent_of_heat": 5.6}, {"branch": 2, "at": "q = (1/7, 0, 1/3)", "equivalent_wavevectors": 12, "frequency_cm-1": 39, "speed_km_per_s": 3.1, "lifetime_ps": 13, "percent_of_heat": 5.4}, {"branch": 1, "at": "q = (1/7, 0, 1/3)", "equivalent_wavevectors": 12, "frequency_cm-1": 39, "speed_km_per_s": 3.2, "lifetime_ps": 12, "percent_of_heat": 5.1}, {"branch": 2, "at": "q = (1/7, 0, 0)", "equivalent_wavevectors": 6, "frequency_cm-1": 34, "speed_km_per_s": 3.3, "lifetime_ps": 15, "percent_of_heat": 4.3}, {"branch": 1, "at": "q = (1/7, 0, 0)", "equivalent_wavevectors": 6, "frequency_cm-1": 32, "speed_km_per_s": 3.2, "lifetime_ps": 14, "percent_of_heat": 3.9}, {"branch": 4, "at": "q = (1/7, 0, 1/3)", "equivalent_wavevectors": 12, "frequency_cm-1": 51, "speed_km_per_s": 2.8, "lifetime_ps": 10, "percent_of_heat": 2.2}], "heat_capacity_weighted_anharmonic_linewidth_percent_of_frequency": 3.0, "cubic_forces_at_classical_thermal_displacements_percent_of_harmonic": 19, "four_phonon_percent_of_heat_carrying_phonons_scattering": 8, "tunnelling_percent_of_conductivity": 21}, "structure": {"cell": {"a": 5.749, "c": 18.85}, "sites": [["Ba", "2a", 0, 0, 0], ["Ba", "2c", "1/3", "2/3", 0.25], ["Ba", "4f", "1/3", "2/3", 0.6416], ["Cr", "4e", 0, 0, 0.1829], ["Ta", "4f", "1/3", "2/3", 0.064], ["O", "6g", 0.5, 0, 0], ["O", "6h", 0.8496, 0.6992, 0.25], ["O", "12k", 0.1699, 0.3398, 0.1209]], "relaxed_in": "r²SCAN+U (U = 1 eV on Cr)", "starting_structure": "a calculated one from the Materials Project"}, "ground_state": {"method": "r²SCAN+U", "program": "dft", "energy_above_hull_meV_per_atom": 0, "magnetic_order": "antiferromagnetic"}, "notes_on_the_results": {"notes": ["The forces are those of the antiferromagnetic state that was calculated, at 0 K. Its spins then have less symmetry than the crystal, so the fit averages the force constants over their domains, and misses the harmonic forces by 0.6%. Heat that the spins carry is left out, and so is their scattering of phonons. That scattering would lower the lattice's part, above all where the spins are disordered. In our test at 300 K, MnF₂, MnO and MnTe, and NiO and Fe₂O₃ with a U, came out at 0.7 to 1.4 times their measured conductivities, but Cr₂O₃ at 3.4 times.", "The conductivity would be 8% higher without four-phonon scattering, and unchanged in the relaxation-time approximation.", "Our own correction for the longest sound waves, which phono3py's mesh samples poorly, gives 14% of the conductivity.", "Tunnelling isn't calculated again for the mean values without four-phonon scattering, with one isotope of each element and in grains, but is held at 0.63 W/(m K).", "By the fitted force constants, the lowest optical mode at Γ is 50 cm⁻¹, moving the atoms mostly perpendicular to c, with 42% of its kinetic energy on Ta, 41% on Ba (23% on Ba1 and 18% on Ba3) and 14% on O; and the lowest mode of the waves that double the cell, at A, is 30 cm⁻¹, moving the atoms mostly perpendicular to c, with 47% of its kinetic energy on Ba (23% on Ba3 and 13% on Ba1), 31% on Ta and 15% on O. Under 40 cm⁻¹ the fit can be off by tens of cm⁻¹, and can hide a weak instability.", "A separate calculation of its harmonic spectrum, by frozen waves, found no imaginary mode at its own wavevectors."]}, "run_times": {"this_property": ["Drawing of randomly displaced supercells: 5 s on 4 vCPUs (Intel Xeon).", "r²SCAN+U single point, 22 runs (spin-polarised): from 74 s (240 atoms, 2 k-points) to 6.3 min (400 atoms, 2 k-points) on 16 vCPUs (AMD EPYC), summing to 75 min.", "PBEsol+U single point, 2 runs (80 atoms, spin-polarised): 22 s (8 k-points) and 1.8 min (48 k-points) on 16 vCPUs (AMD EPYC).", "PBEsol+U relaxation (80 atoms, 8 k-points, spin-polarised, 7 steps): 43 s on 16 vCPUs (AMD EPYC).", "PBEsol+U single point with band energies, 2 runs (80 atoms, 48 k-points, spin-polarised): 2.5 min (bands at 37 k-points) and 3.4 min (bands at 40 k-points) on 16 vCPUs (AMD EPYC).", "PBEsol+U DFPT permittivity and Born charges with their ground state (80 atoms, 16 k-points, 64-point k-mesh for the field's response in a reduced basis, spin-polarised): 47 min on 32 vCPUs (Intel Xeon).", "phono3py and FourPhonon, phonon Boltzmann transport with three-phonon scattering and randomly sampled four-phonon processes, after a fit of force constants to given forces (40 atoms, 147 three-phonon q-points): 10 min on 16 vCPUs (AMD EPYC).", "Together these used 50 vCPU-hours."]}}